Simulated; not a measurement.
{"formula": "Sc3In3TiS8", "space_group": "R-3m", "property": "electronic permittivity and Born charges", "method": {"name": "HSE06 perturbation theory, with the ions held, on the structure from r²SCAN", "program": "dft", "known_error": "In our tests of HSE06 on 19 crystals without moments, the electronic permittivity was typically 2% from the measured one, and at worst 35% too low."}, "notes": ["HSE06, or a U, can also open a gap in a crystal that is really a metal, and an insulator's response then doesn't apply to it.", "The structure's stability wasn't tested in HSE06."], "caution": "Some of these results are doubtful; see the notes after them.", "values": {"electronic_permittivity": null, "refractive_index": null, "principal_refractive_indices": null, "birefringence": null, "reflectance_below_the_gap": null, "electronic_polarisability_Å3_per_formula_unit": null, "electronic_permittivity_tensor": null, "born_charges_e": null}, "structure": {"cell": {"a": 7.357, "c": 22.138}, "sites": [["Sc", "9d", 0.5, 0, 0.5], ["In", "9e", 0.5, 0, 0], ["Ti", "3b", 0, 0, 0.5], ["S", "6c", 0, 0, 0.2313], ["S", "18h", 0.1592, 0.8408, 0.5638]], "relaxed_in": "r²SCAN", "starting_structure": "a calculated one from the Alexandria database"}, "ground_state": {"method": "r²SCAN", "program": "dft", "energy_above_hull_meV_per_atom": 56, "magnetic_order": "none"}, "notes_on_the_results": {"notes": ["The numbers that follow are only as calculated, and are too unsure to count as results. The response to a field didn't converge with the k-points of our usual mesh, and no finer one was run.", "Electronic permittivity ε∞, with the ions held: 8.22 in the plane of a and b and 9.92 along c, with a mean of 8.78. Well below the gap and above the vibrations, the mean gives a refractive index of 2.964, and the birefringence is 0.283, with the higher index for a field along c.", "Born charges in e, as means over directions: Sc +3.73 (principal values +1.72, +3.95 and +5.52), In +2.56 (principal values +1.42, +2.05 and +4.20), Ti +5.24, S1 −3.10, S2 −2.98.", "The crystal has no gap in r²SCAN, and a separate run found one of 0.32 eV in HSE06.", "Where the gap without exact exchange is narrow or closed, as it is here, HSE06's electronic permittivity can be far off.", "The remaining notes are on the crystal's structure and ground state.", "The ground state's bands, in r²SCAN, touch or overlap only slightly, and that functional can close a real gap."]}, "run_times": {"this_property": ["HSE06 single point (15 atoms, 25 k-points): 26 s on 16 vCPUs (Intel Xeon).", "HSE06 DFPT permittivity and Born charges with their ground state (15 atoms, 25 k-points): 12 min on 32 vCPUs (AMD EPYC).", "Together these used 6.6 vCPU-hours."]}}